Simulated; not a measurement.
{"formula": "Mn2SnTe4", "space_group": "Pnma", "property": "magnetic ground state among collinear orders", "method": {"name": "r²SCAN+rVV10", "program": "dft", "known_error": "On metals of V to Ni other than oxides and halides in our tests, it told rightly whether a magnet has a net moment or is an antiferromagnet in 82 of 96, made strong magnets' net moments 14% too large on average, and gave moments to 13 of 22 that have no magnetic order. Its competing phases and elements may have used any of our builds. Put on one zero, their energies agreed within 0.13 meV per atom in nine of ten, but about one magnetic run in fifty ended in another state."}, "notes": ["The moments are spins alone, and a site's is that within a sphere whose radius is about 0.4 of its atom's shortest bond.", "A label such as Mn1 counts that element's sites, in the structure's order.", "The values with spin–orbit coupling rest on a further run, with no atom moved and the spins started along c. All the others leave it out.", "The polarisation is averaged over about 0.1 eV, and is negative since it favours the spin of the negative moments.", "Moments that are too large can reverse the polarisation's sign, as they do in iron.", "In our tests, without rVV10, r²SCAN made most magnetic metals' net moments too large, a few by over half. A weak moment can be several times too large, and even a large one may not be real."], "caution": "Some of these results are doubtful; see the notes after them.", "values": {"magnetic_order": "ferrimagnetic", "kind_of_order_is_decided_in_this_method": true, "net_moment_μB_per_formula_unit": 0.01, "magnetisation_T": 0.0, "site_moments_μB": {"Mn1": -4.39, "Mn2": 4.42}, "spin_polarisation_at_fermi_level_percent": -37, "with_spin_orbit": {"sizes_of_spin_moments_μB": {"Mn": 4.4}}, "without_it_on_the_same_k_points": {"sizes_of_spin_moments_μB": {"Mn": 4.4}}, "list_of_orders": [{"order": "the ground state's order (spins opposed in none of the Mn1–Mn1 pairs at 4.19 Å, all of the Mn1–Mn2 pairs at 4.38 Å, all at 5.29 Å and none of the Mn2–Mn2 pairs at 5.47 Å)", "energy_meV_per_magnetic_atom": -56}, {"order": "spins opposed in none of the Mn1–Mn1 pairs at 4.19 Å, none of the Mn1–Mn2 pairs at 4.38 Å, all at 5.29 Å and all of the Mn2–Mn2 pairs at 5.47 Å", "energy_meV_per_magnetic_atom": -52}, {"order": "spins opposed in all of the Mn1–Mn1 pairs at 4.19 Å, half of the Mn1–Mn2 pairs at 4.38 Å, half at 5.29 Å and all of the Mn2–Mn2 pairs at 5.47 Å", "energy_meV_per_magnetic_atom": -52}, {"order": "parallel spins", "energy_meV_per_magnetic_atom": 0}]}, "structure": {"cell": {"a": 14.5, "b": 8.381, "c": 6.986}, "sites": [["Mn", "4a", 0, 0, 0], ["Mn", "4c", 0.2347, 0.25, 0.5046], ["Sn", "4c", 0.4141, 0.25, 0.9158], ["Te", "4c", 0.0846, 0.25, 0.7621], ["Te", "4c", 0.4089, 0.25, 0.309], ["Te", "8d", 0.1706, 0.0051, 0.2353]], "relaxed_in": "r²SCAN+rVV10", "starting_structure": "a calculated one from the Alexandria database"}, "ground_state": {"method": "r²SCAN+rVV10", "program": "dft", "energy_above_hull_meV_per_atom": 55}, "notes_on_the_results": {"notes": ["By their coarse meshes of k-points, the list's energies can be several meV off.", "The crystal's relaxation moved far from the starting structure.", "Its opposed Mn moments are equal, as in an antiferromagnet, and it counts as ferrimagnetic only because no symmetry relates their sites. Spins are parallel out to 4.19 Å, and opposed in all of the Mn1–Mn2 pairs at 4.38 Å and in all at 5.29 Å.", "This is the lowest state found from 26 collinear starts. The list's distances and energies, per Mn, are from rougher runs with fewer k-points, on one structure close to the final one. With the two compared states relaxed and with the full k-points, this state lies 54 meV per Mn below parallel spins. The list leaves out further states, from −43 up.", "By our own fit to the orders' energies, the couplings compete. So a non-collinear order, which this search leaves out, is likely to be lower."]}}